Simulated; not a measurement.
{"formula": "C3H6LiO7P", "space_group": "P-1", "property": "band gap under pressure", "method": {"name": "r²SCAN+rVV10, from cells of slightly less and more volume with the shape and atoms relaxed, at 0 K", "program": "dft", "known_error": "In our tests of r²SCAN on nine mostly stiff crystals without moments, the gap's dE/d ln V was on average 1.0 eV from the measured one and its dE/dP 7 meV per GPa, though a soft crystal's error per GPa can be many times that."}, "notes": ["Its molecules, chains or layers are only weakly bound to one another, so the modulus, and any slope per GPa, is rough.", "The remaining notes are on the crystal's structure and ground state.", "The gap in r²SCAN+rVV10 is typically 20 to 30% too narrow, by our tests."], "caution": "Some of these results are doubtful; see the notes after them.", "values": {"gap_slope_with_pressure_meV_per_GPa": -77.0, "gap_slope_with_log_volume_eV": 1.28, "least_direct_gap_slope_with_log_volume_eV": 0.94, "hydrostatic_bulk_modulus_GPa": 16.6}, "structure": {"cell": {"a": 5.178, "b": 5.524, "c": 11.617, "alpha": 95.1, "beta": 90.42, "gamma": 94.99}, "sites": [["Li", "2i", 0.0142, 0.1772, 0.4304], ["H", "2i", 0.0054, 0.9025, 0.8929], ["H", "2i", 0.2663, 0.0656, 0.2077], ["H", "2i", 0.2588, 0.7154, 0.74], ["H", "2i", 0.4028, 0.071, 0.6802], ["H", "2i", 0.4428, 0.6988, 0.6339], ["H", "2i", 0.493, 0.2937, 0.0078], ["C", "2i", -0.0026, 0.2464, 0.8332], ["C", "2i", 0.0946, 0.9847, 0.1606], ["C", "2i", 0.228, 0.358, 0.9009], ["P", "2i", 0.2662, 0.6612, 0.3514], ["O", "2i", 0.103, 0.588, 0.2308], ["O", "2i", 0.1412, 0.8593, 0.4205], ["O", "2i", 0.2778, 0.4206, 0.4], ["O", "2i", 0.292, 0.5796, 0.9042], ["O", "2i", 0.298, 0.7871, 0.6679], ["O", "2i", 0.3496, 0.2056, 0.9563], ["O", "2i", 0.4544, 0.2511, 0.6873]], "relaxed_in": "r²SCAN+rVV10", "starting_structure": "a measured one from the Crystallography Open Database"}, "ground_state": {"method": "r²SCAN+rVV10", "program": "dft", "energy_above_hull_meV_per_atom": 126, "band_gap_eV": 3.69, "magnetic_order": "none"}, "notes_on_the_results": {"notes": ["With 2% less and more volume (steps of 0.02 in ln V), and the shape and atoms relaxed, the pressure changes by +0.36 and −0.31 GPa, which is a bulk modulus of 16.6 GPa. Each 1% of volume changes a by 0.16%, b by 0.10% and c by 0.71%, and the angles too.", "The r²SCAN+rVV10 gap changes by −23 meV when squeezed and by +28 meV when stretched, so dE/d ln V is 1.28 eV and dE/dP is −77.0 meV per GPa.", "The least direct gap changes by −15 meV when squeezed and by +22 meV when stretched, so its dE/d ln V is 0.94 eV and its dE/dP is −56.9 meV per GPa.", "A slope of under 1 eV in the volume is within the method's error, so even its sign is unsure."]}, "run_times": {"this_property": ["r²SCAN+rVV10 relaxation in a fixed cell, 11 runs (36 atoms, 140 k-points): from 22 s (1 step) to 80 s (10 steps) on 16 vCPUs (AMD EPYC), summing to 9.0 min.", "r²SCAN+rVV10 single point with band energies, 3 runs (36 atoms, 32 k-points, bands at 58 k-points): 10 to 11 s each on 16 vCPUs (AMD EPYC), summing to 32 s.", "Together these used 2.5 vCPU-hours."]}}